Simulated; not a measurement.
{"formula": "BaAgP", "space_group": "P6_3/mmc", "property": "infrared spectrum", "method": {"name": "r²SCAN+rVV10, from the harmonic vibrations at Γ and the Born charges, with the response to a field in r²SCAN", "program": "dft", "known_error": "In our tests of r²SCAN on 200 measured infrared and Raman lines of 41 crystals, half of the frequencies were within 1.6% and nine in ten within 7%, soft ones worst, but no intensity was compared with a measurement."}, "notes": ["By symmetry, the optical modes are 2E2g, seen in Raman spectra alone; 2A2u + 2E1u, seen in infrared spectra alone; and 2B1g + B2u + E2u, seen in neither.", "The lines are at their harmonic, transverse frequencies. Stability away from Γ wasn't calculated. Intensities are areas, averaged over directions and for a mole of the formula as it's written. A relative one has the largest as 100, and is null where symmetry forbids the line. Brackets give the direction of the field that is absorbed. Only the main shares of the kinetic energy are given. A line with no motion named may still stretch bonds."], "caution": "The crystal's structure or ground state is in some doubt; see the notes after the results.", "values": {"infrared_active_lines": 4, "strongest_line_cm-1": 215, "its_intensity_km_per_mol": 790, "total_intensity_km_per_mol": 1204, "highest_polar_longitudinal_frequency_cm-1": 261, "lines": [{"frequency_cm-1": 72, "symmetry": "E2u", "relative_intensity": null, "raman_active": false, "kinetic_energy": "Ba 100%"}, {"frequency_cm-1": 76, "symmetry": "E2g", "relative_intensity": null, "raman_active": true, "kinetic_energy": "Ag 88%"}, {"frequency_cm-1": 88, "symmetry": "B1g", "relative_intensity": null, "raman_active": false, "kinetic_energy": "Ag 100%"}, {"frequency_cm-1": 101, "symmetry": "E1u (⊥ c)", "relative_intensity": 10, "raman_active": false, "kinetic_energy": "Ba 49%, Ag 47%"}, {"frequency_cm-1": 108, "symmetry": "A2u (∥ c)", "relative_intensity": 1, "raman_active": false, "kinetic_energy": "Ag 58%, P 22%, Ba 20%"}, {"frequency_cm-1": 124, "symmetry": "A2u (∥ c)", "relative_intensity": 42, "raman_active": false, "kinetic_energy": "P 67%, Ba 30%"}, {"frequency_cm-1": 132, "symmetry": "B2u", "relative_intensity": null, "raman_active": false, "kinetic_energy": "Ba 100%"}, {"frequency_cm-1": 183, "symmetry": "B1g", "relative_intensity": null, "raman_active": false, "kinetic_energy": "P 100%"}, {"frequency_cm-1": 215, "symmetry": "E1u (⊥ c)", "relative_intensity": 100, "raman_active": false, "kinetic_energy": "P 85%", "motion": "stretches Ag–P"}, {"frequency_cm-1": 226, "symmetry": "E2g", "relative_intensity": null, "raman_active": true, "kinetic_energy": "P 88%", "motion": "stretches Ag–P"}]}, "structure": {"cell": {"a": 4.483, "c": 8.865}, "sites": [["Ba", "2a", 0, 0, 0], ["Ag", "2c", "1/3", "2/3", 0.25], ["P", "2d", "1/3", "2/3", 0.75]], "relaxed_in": "r²SCAN+rVV10", "starting_structure": "a measured one from the Crystallography Open Database"}, "ground_state": {"method": "r²SCAN+rVV10", "program": "dft", "energy_above_hull_meV_per_atom": 0, "magnetic_order": "none"}, "notes_on_the_results": {"notes": ["The Born charges, as means over directions and each element's atoms, are 2.71 for Ba, 0.58 for Ag and −3.28 for P.", "The remaining notes are on the crystal's structure and ground state.", "In r²SCAN+rVV10, a gap as narrow as this crystal's is often half the real one, or less."]}, "run_times": {"this_property": ["r²SCAN+rVV10 finite-difference Γ-point phonons with their ground state (6 atoms, 196 k-points): 96 s on 16 vCPUs (Intel Xeon).", "r²SCAN DFPT permittivity and Born charges with their ground state (6 atoms, 196 k-points, 2,400-point k-mesh for the field's response in a reduced basis): 5.0 min on 4 vCPUs (AMD EPYC).", "Together these used 46 vCPU-minutes."]}}